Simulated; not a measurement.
{"formula": "GaS", "space_group": "P6_3/mmc", "property": "barrier to an ion's migration", "of": {"ion": "S", "charge": -2, "mechanism": "interstitial", "path": "the easiest"}, "method": {"name": "r²SCAN+rVV10 in a supercell, on paths from nudged elastic bands in the learned potential PET-MAD", "program": "The DFT code, with UPET 0.3.1 and ASE 3.30 for the paths", "known_error": "For insulators' own interstitials we have compared only four barriers with measurements, and plain r²SCAN was 0.2 to 0.4 eV too low for F in three fluorites, and 0.06 for Ag in AgBr."}, "notes": ["The remaining notes are on the crystal's structure and ground state.", "The gap in r²SCAN+rVV10 is typically 20 to 30% too narrow, by our tests."], "values": {"barrier_eV": null}, "structure": {"cell": {"a": 3.581, "c": 15.507}, "sites": [["Ga", "4e", 0, 0, 0.1714], ["S", "4f", "1/3", "2/3", 0.1024]], "relaxed_in": "r²SCAN+rVV10", "starting_structure": "a calculated one from the Materials Project"}, "ground_state": {"method": "r²SCAN+rVV10", "program": "dft", "energy_above_hull_meV_per_atom": 0, "magnetic_order": "none"}, "notes_on_the_results": {"notes": ["No barrier is given, since with the charge of S as a simple ion, the interstitial's supercell has a filled level that is no lower than the bottom of the crystal's conduction band, so the interstitial wouldn't keep that charge in r²SCAN+rVV10.", "The search ran in the learned potential PET-MAD, in a supercell of 72 atoms that repeats every 10.7 Å, with the crystal's lattice held. The interstitial is made by adding S²⁻, against a uniform background charge.", "As the potential relaxes it in this supercell, without DFT, the interstitial is at (0.24, 0.12, 0.25), with 2 Ga at 2.19 Å, 4 more Ga at 3.08 to 3.14 Å and 4 S at 3.28 to 3.34 Å.", "Energies are counted from the interstitial's lowest form, and the potential's values, in the same supercell, are in brackets. Those, and the lengths of the hops, come from structures that the potential relaxed and DFT didn't. The hop calculated in r²SCAN+rVV10 is one of 2.28 Å along a, with its saddle at 1.10 eV (1.95).", "DFT's steps broke off before they had settled the saddle at 1.10 eV, so that energy is only the last step's, and is no result. The potential's own energies, on structures that it relaxed and DFT didn't, give 1.95 eV in this supercell. Taken as they stand, DFT's give a path in the ab plane at 1.10 eV. That figure comes from a run that broke down, so it is no result. The path also needs 1 other kind of hop, with a lower saddle, which only the potential calculated.", "In the supercell the potential has 1.95 eV for the saddle that limits its own easiest path, and on the same structures, with no atom moved, a second potential, PET-OMat, has 1.68 eV."]}, "run_times": {"this_property": ["The learned potential PET-MAD, relaxations and nudged elastic bands for an interstitial's hops (73 atoms, at least 3 paths, minima and saddles relaxed again with 289 atoms): 4.0 min on 16 vCPUs (Intel Xeon).", "The learned potential PET-MAD, finite-difference Hessian to precondition DFT's steps, 2 runs (73 atoms): 40 s each on 4 vCPUs (Intel Xeon).", "r²SCAN+rVV10 single point, 13 runs (73 atoms, 1 k-point, charged cell): 16 to 19 s each on 4 vCPUs (AMD EPYC), summing to 3.7 min.", "Together these used 84 vCPU-minutes."]}}